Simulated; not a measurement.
{"formula": "Al2Po3", "space_group": "Imm2", "property": "relaxed structure and formation energy", "method": {"name": "r²SCAN+rVV10", "program": "our DFT code", "known_error": "On compounds with a large volume per atom in our tests, it missed measured formation enthalpies by 0.06 eV per atom and volumes by 1.7% on average."}, "notes": ["A learned potential took the relaxation's first steps, and DFT finished it. No distortion of lower symmetry was looked for, except any that an order of spins or orbitals brings, so the crystal may be unstable against one.", "The values with spin–orbit coupling rest on a further run, with no atom moved. All the others leave it out. In our tests on six compounds, our DFT code and VASP differed by 0.01 eV per atom on average in the coupling's effect on the formation energy.", "The hull is built from a list of measured and predicted phases of these elements, in the same method. Most of those were relaxed by a learned potential and then loosely by DFT, which in a few left the potential's cell as it was.", "Without spin–orbit coupling, which lowers free atoms of Tl, Pb, Bi and Po, the cohesive energy is too high.", "The density takes Po's mass number as 209.", "A label such as Po1 counts that element's sites, in the structure's order.", "Nearly all the compounds of Po from which the hull is built are copies of like elements' compounds, so a missing competing phase is likelier than usual.", "Polonium has no stable isotope, so this crystal is radioactive.", "Its two gaps alone don't show whether spin–orbit coupling has inverted the bands.", "Without spin–orbit coupling, the gap in r²SCAN+rVV10 of a compound of Pb, Bi or Po can be far wider than the real one, as it is in PbTe and Bi₂Te₃.", "With spin–orbit coupling a gap in r²SCAN+rVV10 is usually too narrow, unless the bands are inverted, so it needn't be nearer the real one than the gap without."], "caution": "Some of these results are doubtful; see the notes after them.", "structure": {"cell": {"a": 4.293, "b": 12.948, "c": 6.23}, "sites": [["Al", "4d", 0, 0.1613, 0], ["Po", "2a", 0, 0, 0.2631], ["Po", "4d", 0, 0.3463, 0.2176]], "relaxed_in": "r²SCAN+rVV10", "before_relaxation": {"source": "a guess, made by putting other elements into another crystal's structure, with its cell estimated from like compounds, by learned potentials and a fit to DFT's volumes", "space_group": "Imm2", "cell": {"a": 4.309, "b": 12.999, "c": 6.308}, "sites": [["Al", "4d", 0, 0.1624, 0], ["Po", "2a", 0, 0, 0.2555], ["Po", "4d", 0, 0.3441, 0.2248]]}}, "values": {"formation_energy_eV_per_atom": -0.255, "energy_above_hull_meV_per_atom": 19, "cohesive_energy_eV_per_atom": 3.22, "band_gap_eV": 0.39, "gap_is_direct": false, "least_direct_gap_eV": 0.52, "density_g_per_cm3": 6.53, "volume_Å3_per_atom": 34.63, "magnetic_order": "none", "formation_energy_with_spin_orbit_eV_per_atom": -0.145, "band_gap_with_spin_orbit_eV": 0.16, "least_direct_gap_with_spin_orbit_eV": 0.16, "dimensions_of_bonding": 3, "is_polar": true, "nearest_neighbours_Å": {"Al–Po": 2.65}, "neighbours": {"Al": "4 Po (1 at 2.65, 1 at 2.75 and 2 at 2.78 Å) [tetrahedron, angles 101 to 112°]", "Po1": "2 Al at 2.65 Å (104° apart)", "Po2": "3 Al (1 at 2.75 and 2 at 2.78 Å)"}, "shortest_distances_of_other_pairs_Å": {"Po–Po": 3.98}, "lowest_mixture_of_other_formulas": [{"formula": "Al7Po10", "space_group": "R32", "share_of_atoms": 0.907, "formation_energy_eV_per_atom": -0.266, "structure_is_by_analogy": true}, {"formula": "Al2Po5", "space_group": "C2/m", "share_of_atoms": 0.093, "formation_energy_eV_per_atom": -0.215, "structure_is_by_analogy": true}], "energy_above_that_mixture_meV_per_atom": 6}, "notes_on_the_results": {"notes": ["With a gap as narrow as this crystal's, r²SCAN+rVV10 can put the wrong valley lowest, as it does in Ge.", "The formation energy is relative to fcc Al and simple cubic Po.", "The crystal lies 19 meV per atom above another structure of this formula, one built by analogy with a form of Al₂Te₃, in space group P2_1/c. That structure has a formation energy of −0.274 eV per atom and 35.7 Å³ per atom, and is listed with 40 atoms in its primitive cell. On its own mesh of k-points, that structure's gap is 1.4 eV in r²SCAN+rVV10.", "The relaxed crystal is itself among the listed phases, one built by analogy with a form of Ga₂Te₃.", "No moments survive from a start with parallel spins.", "The band gap is indirect, from the zone-boundary point k = (0, 1, 0) to Γ. The least direct gap lies at Γ. Here k is in the reciprocal axes of the conventional cell."]}, "run_times": {"relaxation_and_ground_state": ["The learned potential PET-MAD, first guess at the structure, which DFT may not use (5 atoms): 12 s on 4 vCPUs (Intel Xeon).", "Our DFT code, r²SCAN+rVV10 single point, 5 runs (5 atoms): from 4 s (64 k-points, light settings) to 28 s (48 k-points, spin-polarised) on 4 vCPUs (AMD EPYC), summing to 62 s.", "Our DFT code, r²SCAN+rVV10 relaxation (5 atoms, 120 k-points, 13 steps): 2.0 min on 4 vCPUs (AMD EPYC).", "Our DFT code, r²SCAN+rVV10 single point with band energies, 2 runs (5 atoms, 135 k-points): 12 s (bands at 8 k-points) and 25 s (bands at 136 k-points) on 4 vCPUs (AMD EPYC).", "Our DFT code, r²SCAN+rVV10+SOC single point with band energies (5 atoms, 64 k-points, bands at 9 k-points): 32 s on 4 vCPUs (AMD EPYC).", "Our DFT code, r²SCAN+rVV10+SOC single point with band energies (5 atoms, 64 k-points, with a search for the band edges over many further k-points): 76 s on 16 vCPUs (Intel Xeon).", "Together these used 38 vCPU-minutes."]}}